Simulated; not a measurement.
{"material": "amorphous Hf₂Nb₂O₉ on Si₃Ge", "family": "amorphous insulators on silicon, germanium and other cubic channels", "design": {"channel": "Si3Ge", "host": "Hf", "guest": "Nb", "share": 0.5, "nitrogen": 0}, "what": "one periodic stack of amorphous Hf₂Nb₂O₉ and Si₃Ge(001), with two interfaces", "formula": "Hf18Nb18Ge24O97Si64", "method": "A stack is periodic, with two abrupt interfaces on Si₃Ge(001), and has no native oxide, interlayer, hydrogen or fixed charge. The insulator has just enough extra anions to take the electrons of the faces' cut bonds. The channel is an unstrained, ordered cell of eight atoms, and not a random alloy. The insulator was melted and quenched between the faces by the learned potential PET-MAD, with every mass set to 25 u, under restraints that keep the channel whole, its back bonds free of anions, the anions apart and the film unpolarised. Then r²SCAN relaxed it for up to about eight steps at one k-point, with the channel's inner planes held, and lined up the two sides by the potentials at their atoms. The insulator's edges are medians over 6 cells of the glass alone, which PET-MAD quenched and r²SCAN relaxed. They are from PBE0 with 1/ε∞ of exact exchange, in one snapshot of PET-MAD's zero-point and 300 K vibrations. The channel's edges are HSE06's at r²SCAN's lattice, with the valence edge raised as spin–orbit coupling raises r²SCAN's. The code is our DFT code, but for the channel's lattice and spin–orbit shift and the glass's ε∞, which are VASP's.", "check_against_measurements": {"summary": "This method failed its check, against internal photoemission from one group on 12 channels and photoemission from seven groups on silicon. Between channels, a change in the insulator's conduction edge over the channel's valence edge was 0.68 eV off (root mean square), where 0.5 was allowed and predicting no change gives 0.70. A change of insulator was 0.69 eV off for electrons, against 0.64, and 0.87 for holes, against 0.92. Without silica, both were about twice as far off as predicting no change. Against internal photoemission, the conduction edges of insulators other than silica lay 0.5 eV too low on silicon, on average, and 0.5 eV too high on germanium. Barriers for holes were 0.7 eV too high on average, and Al₂O₃'s and HfO₂'s on silicon 0.9 to 2.3 eV too high. Nine of the alloy channels weren't compared, SiGe among them. The channel's gap, which the barrier for electrons subtracts, is unchecked, as are the density, the permittivity and the bonds.", "properties": {}}, "caveats": ["The potential feels no long-range field, and it sets where the ions near the interface end up, and so the interface's dipole. Melting eight pairs again in r²SCAN moved their mean barriers by up to 0.7 eV, and the standard errors leave that out.", "A stack has a gap if r²SCAN gives it over 0.3 eV at its one k-point. The others are averaged in, and the mean is unsound if they are the majority.", "By our own rule, a cell is partly crystallised if its cations' strongest Bragg peak is over half a perfect crystal's. Glassy ones have 0.15 to 0.4 of it, and some lie between.", "The hybrid's gaps of these glasses can miss those of real films by about 2 eV either way. Silica's is 9.9 eV against a measured 8.9 (Afanas'ev and Stesmans, 2000)."], "against_photoemission": "This very pair wasn't compared. In the check's Al₂Hf₂O₇ on Si, the insulator's conduction edge over the channel's valence edge is 0.76 eV below one group's measured value, and the barrier for holes is 1.77 eV above one group's measured value. In the check's HfO₂ on Si, the insulator's conduction edge over the channel's valence edge is 0.65 eV below the median of 3 series of measurements (whose values span 0.1 eV), and the barrier for holes is 1.12 eV above the median of 6 series of measurements (whose values span 0.6 eV). In the check's Hf₀.₇Si₀.₃O₂ on Si, the insulator's conduction edge over the channel's valence edge is 0.37 eV below the median of 2 series of measurements (whose values span 0.5 eV), and the barrier for holes is 1.20 eV above the median of 2 series of measurements (whose values span 0.6 eV). In the check's Hf₀.₉Si₀.₁O₂ on Si, the insulator's conduction edge over the channel's valence edge is 0.25 eV below one group's measured value, and the barrier for holes is 0.63 eV above one group's measured value. This design may miss by another amount.", "this_stack": {"electron_barrier_ev": 0.718, "hole_barrier_ev": 3.857, "r2scan_gap_at_one_k_point_ev": 0.561}, "mean_of_all_stacks": {"electron_barrier_ev": 0.735, "hole_barrier_ev": 3.835, "percent_with_a_gap": 60.0}, "partly_crystallised": false, "strongest_bragg_peak_of_the_cations": 0.276, "mean_atom_of_the_channel_faces": {"bonds_to_insulator_anions": 2.0, "bonds_to_insulator_cations": 0.0, "bonds_along_the_face": 0.0, "share_with_under_four_bonds": 0.0}, "largest_force_left_ev_angstrom": 0.051, "quench_ps": 13.8, "structure_from_learned_potential": {"lattice_angstrom": [[10.99, 0.0, 0.0], [0.0, 10.99, 0.0], [0.0, 0.0, 32.773]], "sites_fractional": [["Si", 0.9732, 0.9944, 0.4202], ["Si", 0.2787, 0.2778, 0.4262], ["Si", 0.9704, 0.4815, 0.4264], ["Si", 0.2866, 0.762, 0.4228], ["Si", 0.4786, 0.9818, 0.4247], ["Si", 0.7694, 0.267, 0.4204], ["Si", 0.4825, 0.4865, 0.4173], ["Si", 0.7742, 0.7845, 0.4238], ["Ge", 0.1228, 0.3755, 0.3843], ["Si", 0.3778, 0.13, 0.3823], ["Ge", 0.1261, 0.8718, 0.3849], ["Si", 0.3812, 0.6297, 0.3751], ["Ge", 0.625, 0.3714, 0.3788], ["Si", 0.8749, 0.1312, 0.3761], ["Ge", 0.6228, 0.8775, 0.3809], ["Si", 0.8765, 0.6312, 0.3828], ["Si", 0.0045, 0.2534, 0.3365], ["Ge", 0.2492, 0.0023, 0.339], ["Si", 0.0023, 0.7502, 0.3384], ["Ge", 0.2468, 0.5005, 0.3369], ["Si", 0.4991, 0.2471, 0.3365], ["Ge", 0.7481, 0.0022, 0.3358], ["Si", 0.5054, 0.7529, 0.335], ["Ge", 0.7515, 0.5054, 0.3375], ["Si", 0.1236, 0.1264, 0.2934], ["Si", 0.3764, 0.3736, 0.2934], ["Si", 0.1236, 0.6264, 0.2934], ["Si", 0.3764, 0.8736, 0.2934], ["Si", 0.6236, 0.1264, 0.2934], ["Si", 0.8764, 0.3736, 0.2934], ["Si", 0.6236, 0.6264, 0.2934], ["Si", 0.8764, 0.8736, 0.2934], ["Si", 0.9986, 0.0014, 0.2524], ["Si", 0.2514, 0.2486, 0.2524], ["Si", 0.9986, 0.5014, 0.2524], ["Si", 0.2514, 0.7486, 0.2524], ["Si", 0.4986, 0.0014, 0.2524], ["Si", 0.7514, 0.2486, 0.2524], ["Si", 0.4986, 0.5014, 0.2524], ["Si", 0.7514, 0.7486, 0.2524], ["Ge", 0.1236, 0.3736, 0.2105], ["Si", 0.3764, 0.1264, 0.2105], ["Ge", 0.1236, 0.8736, 0.2105], ["Si", 0.3764, 0.6264, 0.2105], ["Ge", 0.6236, 0.3736, 0.2105], ["Si", 0.8764, 0.1264, 0.2105], ["Ge", 0.6236, 0.8736, 0.2105], ["Si", 0.8764, 0.6264, 0.2105], ["Si", 0.9986, 0.2486, 0.1677], ["Ge", 0.2514, 0.0014, 0.1677], ["Si", 0.9986, 0.7486, 0.1677], ["Ge", 0.2514, 0.5014, 0.1677], ["Si", 0.4986, 0.2486, 0.1677], ["Ge", 0.7514, 0.0014, 0.1677], ["Si", 0.4986, 0.7486, 0.1677], ["Ge", 0.7514, 0.5014, 0.1677], ["Si", 0.1236, 0.1264, 0.1258], ["Si", 0.3764, 0.3736, 0.1258], ["Si", 0.1236, 0.6264, 0.1258], ["Si", 0.3764, 0.8736, 0.1258], ["Si", 0.6236, 0.1264, 0.1258], ["Si", 0.8764, 0.3736, 0.1258], ["Si", 0.6236, 0.6264, 0.1258], ["Si", 0.8764, 0.8736, 0.1258], ["Si", 0.996, 0.0036, 0.0841], ["Si", 0.2539, 0.2489, 0.0845], ["Si", 0.9949, 0.5048, 0.0848], ["Si", 0.2573, 0.7461, 0.0841], ["Si", 0.4935, 0.0014, 0.0844], ["Si", 0.7579, 0.2455, 0.0859], ["Si", 0.4944, 0.5022, 0.0858], ["Si", 0.7502, 0.7526, 0.0832], ["Ge", 0.1195, 0.3727, 0.0458], ["Si", 0.3805, 0.1312, 0.0408], ["Ge", 0.1249, 0.872, 0.0459], ["Si", 0.3789, 0.621, 0.0398], ["Ge", 0.6228, 0.3701, 0.0502], ["Si", 0.8791, 0.1322, 0.0397], ["Ge", 0.6112, 0.8714, 0.0418], ["Si", 0.884, 0.6372, 0.041], ["Si", 0.0266, 0.242, 0.998], ["Ge", 0.2275, 0.019, 0.0023], ["Si", 0.0296, 0.7433, 0.9986], ["Ge", 0.2225, 0.5123, 0.0004], ["Si", 0.5254, 0.244, 0.0027], ["Ge", 0.7206, 0.0226, 0.0025], ["Si", 0.5267, 0.7143, 0.9976], ["Ge", 0.7357, 0.509, 0.0086], ["O", 0.2496, 0.9675, 0.9514], ["Hf", 0.2575, 0.827, 0.8347], ["O", 0.2401, 0.246, 0.7959], ["O", 0.787, 0.5578, 0.5143], ["O", 0.8764, 0.0534, 0.5336], ["O", 0.6703, 0.3154, 0.8989], ["O", 0.1316, 0.7072, 0.8051], ["Hf", 0.5257, 0.6726, 0.7998], ["Nb", 0.2687, 0.7062, 0.6609], ["O", 0.9994, 0.3245, 0.9574], ["Hf", 0.9009, 0.9465, 0.9245], ["Hf", 0.7732, 0.8275, 0.8413], ["O", 0.6722, 0.7412, 0.6659], ["O", 0.2999, 0.9817, 0.6554], ["O", 0.1406, 0.1201, 0.5355], ["Nb", 0.9058, 0.3783, 0.8175], ["Nb", 0.8145, 0.2916, 0.9283], ["O", 0.4635, 0.2311, 0.5164], ["O", 0.1063, 0.9307, 0.8089], ["O", 0.7784, 0.4115, 0.968], ["Nb", 0.1383, 0.9661, 0.688], ["O", 0.6461, 0.5261, 0.6262], ["Hf", 0.6947, 0.8444, 0.6155], ["O", 0.3748, 0.878, 0.4343], ["O", 0.5375, 0.9469, 0.6212], ["O", 0.3506, 0.1211, 0.5788], ["Hf", 0.7926, 0.4108, 0.6309], ["O", 0.3815, 0.4526, 0.6145], ["O", 0.6575, 0.8006, 0.8932], ["O", 0.2956, 0.9875, 0.8626], ["O", 0.1931, 0.0903, 0.7255], ["O", 0.6287, 0.8135, 0.8067], ["O", 0.0885, 0.36, 0.7299], ["O", 0.0049, 0.5301, 0.4719], ["O", 0.8667, 0.3745, 0.4328], ["O", 0.0092, 0.0792, 0.4596], ["Hf", 0.9983, 0.8066, 0.7747], ["O", 0.9415, 0.2026, 0.5883], ["Nb", 0.4169, 0.062, 0.6256], ["O", 0.4546, 0.3164, 0.8621], ["O", 0.9123, 0.7851, 0.8869], ["O", 0.8908, 0.4405, 0.7655], ["Hf", 0.089, 0.4003, 0.9047], ["Hf", 0.2263, 0.6425, 0.7526], ["O", 0.774, 0.4879, 0.6941], ["O", 0.5253, 0.5496, 0.4599], ["Hf", 0.3754, 0.3515, 0.9198], ["O", 0.8741, 0.8909, 0.4345], ["O", 0.3719, 0.3117, 0.7255], ["O", 0.6398, 0.0407, 0.549], ["Hf", 0.9643, 0.486, 0.7118], ["O", 0.9546, 0.2139, 0.8127], ["O", 0.2844, 0.576, 0.6972], ["O", 0.9159, 0.3377, 0.8844], ["O", 0.4707, 0.3426, 0.9715], ["O", 0.7215, 0.2522, 0.6222], ["O", 0.0183, 0.9013, 0.7209], ["O", 0.9917, 0.8369, 0.9637], ["Nb", 0.5934, 0.43, 0.8592], ["Nb", 0.2338, 0.0763, 0.9062], ["O", 0.2417, 0.2282, 0.4709], ["O", 0.4873, 0.7395, 0.5029], ["Nb", 0.6339, 0.6723, 0.5129], ["O", 0.8569, 0.1336, 0.9386], ["O", 0.7198, 0.7462, 0.4683], ["O", 0.1646, 0.7508, 0.8792], ["O", 0.1129, 0.8079, 0.6405], ["Hf", 0.2218, 0.4995, 0.5772], ["O", 0.9571, 0.3594, 0.6603], ["O", 0.3659, 0.1705, 0.9252], ["O", 0.8693, 0.7711, 0.6008], ["Hf", 0.9748, 0.0439, 0.8342], ["O", 0.7152, 0.2513, 0.5394], ["O", 0.0163, 0.5713, 0.9106], ["O", 0.6321, 0.7309, 0.57], ["O", 0.042, 0.6397, 0.7359], ["Hf", 0.5014, 0.5901, 0.5943], ["O", 0.2552, 0.4892, 0.7783], ["Nb", 0.6083, 0.1506, 0.5069], ["O", 0.2328, 0.4341, 0.9517], ["Hf", 0.0687, 0.2483, 0.6284], ["Hf", 0.3212, 0.3916, 0.8229], ["O", 0.5061, 0.4757, 0.6868], ["Nb", 0.0225, 0.6664, 0.8648], ["Nb", 0.6351, 0.5892, 0.691], ["O", 0.0681, 0.0815, 0.654], ["O", 0.8249, 0.9931, 0.8673], ["O", 0.6323, 0.6061, 0.8523], ["O", 0.4715, 0.7456, 0.9523], ["O", 0.4216, 0.7082, 0.6373], ["O", 0.5359, 0.0338, 0.4663], ["O", 0.7376, 0.3927, 0.8278], ["O", 0.965, 0.3238, 0.5135], ["O", 0.0268, 0.484, 0.8396], ["O", 0.7137, 0.2021, 0.4601], ["Nb", 0.9319, 0.4903, 0.5267], ["O", 0.0522, 0.0248, 0.891], ["O", 0.1241, 0.6358, 0.9866], ["Nb", 0.2171, 0.2569, 0.7398], ["O", 0.1688, 0.2379, 0.8931], ["O", 0.3569, 0.7417, 0.7855], ["O", 0.4822, 0.4852, 0.8124], ["O", 0.0556, 0.5907, 0.5607], ["O", 0.6259, 0.1492, 0.9839], ["O", 0.6345, 0.6185, 0.9854], ["Nb", 0.7772, 0.1385, 0.5808], ["Nb", 0.3882, 0.3567, 0.6672], ["O", 0.467, 0.2132, 0.6522], ["O", 0.2403, 0.8044, 0.7086], ["O", 0.597, 0.6357, 0.744], ["O", 0.4215, 0.7408, 0.8601], ["O", 0.7783, 0.0014, 0.6165], ["O", 0.1738, 0.3219, 0.5823], ["O", 0.1207, 0.1347, 0.9843], ["O", 0.2862, 0.4301, 0.5223], ["O", 0.2535, 0.4504, 0.8746], ["O", 0.3731, 0.3939, 0.4336], ["O", 0.5441, 0.5333, 0.5374], ["O", 0.2253, 0.2995, 0.6642], ["O", 0.8784, 0.4565, 0.5819], ["O", 0.2681, 0.6743, 0.4625], ["Hf", 0.3787, 0.5826, 0.4996], ["O", 0.1741, 0.5923, 0.6282], ["Nb", 0.993, 0.1503, 0.5125], ["O", 0.8755, 0.9276, 0.7968], ["Nb", 0.0061, 0.6873, 0.6153], ["Nb", 0.5324, 0.6949, 0.8997], ["O", 0.5045, 0.5099, 0.9063], ["O", 0.3398, 0.6315, 0.5596], ["Hf", 0.2852, 0.2404, 0.531], ["O", 0.7581, 0.9316, 0.9607], ["O", 0.9455, 0.6004, 0.6573], ["O", 0.8967, 0.7021, 0.8165]]}, "structure_after_r2scan": {"lattice_angstrom": [[10.99, 0.0, 0.0], [0.0, 10.99, 0.0], [0.0, 0.0, 32.773]], "sites_fractional": [["Si", 0.9703, 0.9892, 0.4181], ["Si", 0.2807, 0.2784, 0.4224], ["Si", 0.9686, 0.479, 0.423], ["Si", 0.2856, 0.7583, 0.4202], ["Si", 0.475, 0.9787, 0.4218], ["Si", 0.7684, 0.2645, 0.4173], ["Si", 0.4838, 0.4846, 0.413], ["Si", 0.7733, 0.7791, 0.4199], ["Ge", 0.1221, 0.3743, 0.3831], ["Si", 0.3791, 0.1302, 0.3806], ["Ge", 0.1251, 0.8694, 0.3844], ["Si", 0.3813, 0.6293, 0.3732], ["Ge", 0.6248, 0.3679, 0.3765], ["Si", 0.8753, 0.1282, 0.3749], ["Ge", 0.6207, 0.8756, 0.3797], ["Si", 0.8768, 0.629, 0.3807], ["Si", 0.0036, 0.2518, 0.3356], ["Ge", 0.2487, 0.0013, 0.3382], ["Si", 0.002, 0.7497, 0.3372], ["Ge", 0.2465, 0.4996, 0.3359], ["Si", 0.4984, 0.2456, 0.3347], ["Ge", 0.7474, 0.0009, 0.3349], ["Si", 0.5048, 0.7524, 0.3337], ["Ge", 0.7515, 0.5045, 0.3361], ["Si", 0.1236, 0.1264, 0.2934], ["Si", 0.3764, 0.3736, 0.2934], ["Si", 0.1236, 0.6264, 0.2934], ["Si", 0.3764, 0.8736, 0.2934], ["Si", 0.6236, 0.1264, 0.2934], ["Si", 0.8764, 0.3736, 0.2934], ["Si", 0.6236, 0.6264, 0.2934], ["Si", 0.8764, 0.8736, 0.2934], ["Si", 0.9986, 0.0014, 0.2524], ["Si", 0.2514, 0.2486, 0.2524], ["Si", 0.9986, 0.5014, 0.2524], ["Si", 0.2514, 0.7486, 0.2524], ["Si", 0.4986, 0.0014, 0.2524], ["Si", 0.7514, 0.2486, 0.2524], ["Si", 0.4986, 0.5014, 0.2524], ["Si", 0.7514, 0.7486, 0.2524], ["Ge", 0.1236, 0.3736, 0.2105], ["Si", 0.3764, 0.1264, 0.2105], ["Ge", 0.1236, 0.8736, 0.2105], ["Si", 0.3764, 0.6264, 0.2105], ["Ge", 0.6236, 0.3736, 0.2105], ["Si", 0.8764, 0.1264, 0.2105], ["Ge", 0.6236, 0.8736, 0.2105], ["Si", 0.8764, 0.6264, 0.2105], ["Si", 0.9986, 0.2486, 0.1677], ["Ge", 0.2514, 0.0014, 0.1677], ["Si", 0.9986, 0.7486, 0.1677], ["Ge", 0.2514, 0.5014, 0.1677], ["Si", 0.4986, 0.2486, 0.1677], ["Ge", 0.7514, 0.0014, 0.1677], ["Si", 0.4986, 0.7486, 0.1677], ["Ge", 0.7514, 0.5014, 0.1677], ["Si", 0.1236, 0.1264, 0.1258], ["Si", 0.3764, 0.3736, 0.1258], ["Si", 0.1236, 0.6264, 0.1258], ["Si", 0.3764, 0.8736, 0.1258], ["Si", 0.6236, 0.1264, 0.1258], ["Si", 0.8764, 0.3736, 0.1258], ["Si", 0.6236, 0.6264, 0.1258], ["Si", 0.8764, 0.8736, 0.1258], ["Si", 0.9958, 0.0025, 0.084], ["Si", 0.2542, 0.2485, 0.0844], ["Si", 0.9962, 0.5035, 0.0844], ["Si", 0.2566, 0.7458, 0.0837], ["Si", 0.4958, 0.9979, 0.0842], ["Si", 0.7554, 0.2469, 0.085], ["Si", 0.4952, 0.5011, 0.0849], ["Si", 0.7509, 0.7509, 0.0828], ["Ge", 0.1209, 0.3718, 0.0446], ["Si", 0.3805, 0.1271, 0.0411], ["Ge", 0.1206, 0.8676, 0.0451], ["Si", 0.3789, 0.621, 0.0383], ["Ge", 0.6195, 0.3682, 0.047], ["Si", 0.8767, 0.129, 0.0392], ["Ge", 0.612, 0.8678, 0.0402], ["Si", 0.883, 0.6331, 0.0399], ["Si", 0.0266, 0.2348, 0.9992], ["Ge", 0.227, 0.0139, 0.0039], ["Si", 0.0268, 0.7383, 0.997], ["Ge", 0.2232, 0.5119, 0.9989], ["Si", 0.5218, 0.236, 0.0007], ["Ge", 0.7204, 0.0195, 0.0012], ["Si", 0.527, 0.7115, 0.9955], ["Ge", 0.7367, 0.5061, 0.0066], ["O", 0.2462, 0.9541, 0.9527], ["Hf", 0.2538, 0.8162, 0.8295], ["O", 0.2492, 0.2336, 0.7894], ["O", 0.7786, 0.5332, 0.5072], ["O", 0.8642, 0.0297, 0.5303], ["O", 0.6728, 0.3143, 0.8957], ["O", 0.1259, 0.706, 0.7974], ["Hf", 0.5223, 0.6631, 0.795], ["Nb", 0.2679, 0.6914, 0.6554], ["O", 0.9973, 0.3171, 0.9581], ["Hf", 0.8959, 0.9403, 0.9223], ["Hf", 0.7671, 0.8245, 0.8367], ["O", 0.6685, 0.7186, 0.6607], ["O", 0.2946, 0.9525, 0.6458], ["O", 0.1355, 0.1032, 0.53], ["Nb", 0.8991, 0.3716, 0.8133], ["Nb", 0.8158, 0.2884, 0.9262], ["O", 0.4607, 0.2324, 0.513], ["O", 0.1002, 0.9262, 0.805], ["O", 0.7797, 0.4133, 0.964], ["Nb", 0.136, 0.9468, 0.6814], ["O", 0.6429, 0.5054, 0.6204], ["Hf", 0.6911, 0.8167, 0.6096], ["O", 0.372, 0.875, 0.4325], ["O", 0.5292, 0.9127, 0.6114], ["O", 0.3478, 0.0929, 0.5695], ["Hf", 0.794, 0.3983, 0.6261], ["O", 0.3796, 0.426, 0.6071], ["O", 0.652, 0.7998, 0.888], ["O", 0.2872, 0.9706, 0.8607], ["O", 0.194, 0.0722, 0.7179], ["O", 0.6261, 0.8044, 0.8002], ["O", 0.0971, 0.3459, 0.7234], ["O", 0.0056, 0.525, 0.469], ["O", 0.8631, 0.3741, 0.4299], ["O", 0.0008, 0.072, 0.4585], ["Hf", 0.9904, 0.8078, 0.7704], ["O", 0.9426, 0.1811, 0.5801], ["Nb", 0.4134, 0.0312, 0.6156], ["O", 0.451, 0.3106, 0.8605], ["O", 0.9057, 0.7771, 0.8826], ["O", 0.887, 0.4089, 0.7584], ["Hf", 0.0893, 0.3935, 0.9083], ["Hf", 0.22, 0.6329, 0.7475], ["O", 0.7696, 0.4722, 0.6893], ["O", 0.5331, 0.5443, 0.4558], ["Hf", 0.3605, 0.3177, 0.9162], ["O", 0.8706, 0.886, 0.432], ["O", 0.3742, 0.2899, 0.7173], ["O", 0.624, 0.0401, 0.5473], ["Hf", 0.9639, 0.4653, 0.7067], ["O", 0.9577, 0.2079, 0.8118], ["O", 0.2833, 0.5662, 0.6926], ["O", 0.9221, 0.3338, 0.8829], ["O", 0.4589, 0.3214, 0.9667], ["O", 0.7287, 0.2356, 0.6184], ["O", 0.0123, 0.8879, 0.7145], ["O", 0.9871, 0.8289, 0.9608], ["Nb", 0.5886, 0.4281, 0.8585], ["Nb", 0.2344, 0.055, 0.9067], ["O", 0.2438, 0.2166, 0.4656], ["O", 0.4805, 0.7245, 0.4989], ["Nb", 0.6253, 0.652, 0.5043], ["O", 0.8574, 0.1296, 0.9351], ["O", 0.7181, 0.7358, 0.4642], ["O", 0.1606, 0.7346, 0.8726], ["O", 0.1069, 0.788, 0.6362], ["Hf", 0.2167, 0.4819, 0.5717], ["O", 0.9576, 0.3375, 0.6549], ["O", 0.3796, 0.1373, 0.9191], ["O", 0.8672, 0.7501, 0.5949], ["Hf", 0.9718, 0.0385, 0.8322], ["O", 0.7204, 0.2385, 0.5354], ["O", 0.0114, 0.5606, 0.905], ["O", 0.6292, 0.7049, 0.5638], ["O", 0.0385, 0.6181, 0.7298], ["Hf", 0.5002, 0.5681, 0.587], ["O", 0.2557, 0.4828, 0.7747], ["Nb", 0.6021, 0.1485, 0.5029], ["O", 0.2331, 0.4331, 0.9496], ["Hf", 0.0644, 0.2269, 0.6219], ["Hf", 0.3201, 0.3815, 0.8183], ["O", 0.5016, 0.4505, 0.6789], ["Nb", 0.0132, 0.6582, 0.8598], ["Nb", 0.6271, 0.5671, 0.6857], ["O", 0.0663, 0.0589, 0.6463], ["O", 0.8225, 0.9865, 0.8646], ["O", 0.6286, 0.6036, 0.8482], ["O", 0.4743, 0.7435, 0.9494], ["O", 0.4195, 0.6837, 0.631], ["O", 0.5318, 0.0305, 0.464], ["O", 0.7354, 0.3948, 0.8254], ["O", 0.9631, 0.3095, 0.5082], ["O", 0.006, 0.4931, 0.8296], ["O", 0.7088, 0.2016, 0.457], ["Nb", 0.9253, 0.4737, 0.5205], ["O", 0.0512, 0.0213, 0.8886], ["O", 0.1217, 0.6319, 0.9832], ["Nb", 0.2216, 0.2382, 0.7333], ["O", 0.185, 0.2299, 0.9023], ["O", 0.354, 0.732, 0.7804], ["O", 0.4806, 0.4766, 0.8099], ["O", 0.0526, 0.5743, 0.5562], ["O", 0.6258, 0.145, 0.982], ["O", 0.6355, 0.6165, 0.9835], ["Nb", 0.7684, 0.1185, 0.5765], ["Nb", 0.3898, 0.3273, 0.6578], ["O", 0.4654, 0.1819, 0.6426], ["O", 0.2369, 0.7927, 0.7034], ["O", 0.5853, 0.6158, 0.7384], ["O", 0.4161, 0.7334, 0.8558], ["O", 0.7674, 0.9783, 0.6113], ["O", 0.1704, 0.303, 0.5772], ["O", 0.1224, 0.1298, 0.9843], ["O", 0.2746, 0.4137, 0.5166], ["O", 0.2372, 0.4279, 0.8688], ["O", 0.3708, 0.3995, 0.4335], ["O", 0.5347, 0.5107, 0.5307], ["O", 0.2262, 0.2756, 0.6569], ["O", 0.8759, 0.4427, 0.5766], ["O", 0.2665, 0.6658, 0.4589], ["Hf", 0.3723, 0.5609, 0.4935], ["O", 0.1747, 0.5765, 0.623], ["Nb", 0.9818, 0.1347, 0.5124], ["O", 0.8704, 0.9287, 0.7927], ["Nb", 0.0036, 0.6669, 0.6095], ["Nb", 0.5281, 0.6931, 0.8961], ["O", 0.5064, 0.5107, 0.9035], ["O", 0.3354, 0.6107, 0.5536], ["Hf", 0.2787, 0.2238, 0.5252], ["O", 0.7545, 0.9311, 0.9579], ["O", 0.9418, 0.5741, 0.6501], ["O", 0.8888, 0.7022, 0.8107]]}, "definitions": "The barrier for holes is the channel's valence edge less the insulator's, and that for electrons is the insulator's conduction edge less the channel's. By our own rule, the glass's valence edge passes over one filled level for every 20 anions, which in oxides usually puts it 0.2 to 0.7 eV under the highest, and with nitrogen can put it further. Its conduction edge passes over up to as many empty levels that are spread over fewer than ten atoms.", "run_times": ["r²SCAN and HSE06 on the channel's crystal in our DFT code (8 atoms): 120 s on 16 vCPUs (Intel Xeon).", "melt, quench and vibrations of the glass with PET-MAD, 6 runs (104 atoms): 812 to 905 s each on 4 vCPUs (Intel Xeon).", "r²SCAN relaxation of the glass in our DFT code, 6 runs (104 atoms): 256 to 833 s each on 16 vCPUs (AMD EPYC, Intel Xeon).", "levels of the glass in our DFT code, once with HSE06 and twice with dielectric-dependent PBE0, 6 runs (104 atoms): 394 to 778 s each on 16 vCPUs (AMD EPYC, Intel Xeon).", "melt and quench of the insulator on the channel with PET-MAD, 10 runs (221 atoms): 998 to 1,683 s each on 16 vCPUs (AMD EPYC).", "r²SCAN relaxation of the stack in our DFT code, 10 runs (221 atoms): 234 to 936 s each on 16 vCPUs (AMD EPYC, Intel Xeon)."]}